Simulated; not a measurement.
{"formula": "AlCrRhO6", "space_group": "P4_2nm", "property": "lattice thermal conductivity", "of": {"temperature_K": 300}, "method": {"name": "the phonons' Boltzmann equation with three-phonon, four-phonon and isotope scattering but none by electrons or spins, and wave-like tunnelling between branches, on forces from r²SCAN", "program": "The DFT code, phono3py 4.13 and FourPhonon 1.3, with our own scripts for the force constants", "known_error": "In our test on six metals, against the lattice's part in published calculations that have the electrons' scattering, three came within 15% and three were about 2 to 4 times too high, and four carbides and nitrides that we checked for their high values were 4 to 9 times too high."}, "notes": ["The conductivity is a mean over directions, for the perfect lattice as it is at 0 K, whether or not that survives to this temperature.", "The force constants were fitted to the forces in 78 randomly displaced supercells, without the long-range forces of Born charges, which need a gap.", "The forces are those of the ferrimagnetic state that was calculated, at 0 K. Heat that the spins carry is left out, and so is their scattering of phonons. That scattering would lower the lattice's part, above all where the spins are disordered.", "In r²SCAN the crystal has no gap, or one of under 0.1 eV. Heat that electrons carry, which is most of a good metal's, is left out, and so is their scattering of phonons. In our test, InAs, InSb and black phosphorus, whose calculated gaps are under 0.1 eV, came within 13% of their measured conductivities. Cu, TiC and θ-TaN came within 15% of the lattice's part in published calculations that have that scattering, but W was 4 times as high. Al was about 2 to 3.5 times as high as published even without it. TiN, HfN, TaC and NbC, which were checked for their high values, were 4 to 9 times as high as published lattice parts.", "The strongest bonds set the cubic forces' share, which says little of a loosely held atom.", "The carriers' medians are weighted by the heat that each mode carries, and that of the free path needn't be the product of the other two. These medians follow whichever modes still carry the heat, so more scattering can raise them.", "Branches are counted from the lowest at each wavevector.", "The phonons' mesh has 405 wavevectors, and a listed mode's share of the heat is that of all its equivalent wavevectors together. The modes nearest Γ also stand for the longer waves that the mesh misses, so their shares, and those of the lowest frequencies, depend on the mesh.", "Tunnelling between branches is in the conductivity, and is left out of the shares of the heat and of the medians.", "The crystal is taken as perfectly ordered, and any mixing of its elements on one kind of site, as in a solid solution, would usually lower the conductivity, and greatly if their masses differ widely.", "An element's sites are numbered in the order in which the structure lists them.", "The heat capacity and the diffusivity too are the vibrations' alone.", "The supercells' electrons are smeared by 0.2 eV, which weakens any anomaly that comes from the Fermi surface.", "Wavevectors q are in the reciprocal axes of the conventional cell.", "The remaining notes are on the crystal's structure and ground state.", "Without a U, r²SCAN can turn an insulating oxide or halide with moments into a metal.", "r²SCAN can give a metal moments that are too large, or that the real one lacks, and can choose the wrong order."], "caution": "The crystal's structure or ground state is in some doubt; see the notes after the results.", "structure": {"cell": {"a": 4.432, "c": 8.77}, "sites": [["Al", "2a", 0, 0, 0], ["Cr", "2a", 0, 0, 0.3314], ["Rh", "2a", 0, 0, 0.6676], ["O", "4c", 0.19, 0.19, 0.1665], ["O", "4c", 0.1994, 0.1994, 0.8393], ["O", "4c", 0.1976, 0.1976, 0.4933]], "relaxed_in": "r²SCAN", "starting_structure": "a calculated one from the Alexandria database"}, "values": {"conductivity_W_per_m_K": 20, "conductivity_by_axis_W_per_m_K": {"a": 18, "b": 18, "c": 24}, "isotopically_pure_conductivity_W_per_m_K": 20, "conductivity_in_100_nm_grains_W_per_m_K": 11, "conductivity_by_axis_within_one_100_nm_grain_W_per_m_K": {"a": 10, "b": 10, "c": 12}, "frequency_below_which_heat_is_carried_in_100_nm_grains_cm-1": {"50%": 129, "90%": 290}, "percent_of_heat_by_the_lowest_three_branches_in_100_nm_grains": 61, "lattice_thermal_diffusivity_mm2_per_s": 6.6, "isochoric_heat_capacity_MJ_per_m3_K": 3.05, "heat_carriers": {"median_free_path_nm": 68, "median_speed_km_per_s": 4.5, "median_lifetime_ps": 12, "percent_of_heat_capacity_that_carries_half_the_heat": 0.87}, "frequency_below_which_heat_is_carried_cm-1": {"50%": 96, "90%": 218}, "percent_of_heat_by_frequency_cm-1": {"0 to 50": 12, "50 to 100": 40, "100 to 150": 23, "150 to 200": 12, "200 to 250": 4, "250 to 300": 3, "over 300": 5}, "percent_of_heat_by_branch": {"1": 34, "2": 18, "3": 23, "4": 3, "5": 8, "6": 3, "7 to 54": 12}, "modes_that_carry_the_most_heat": [{"branch": 3, "at": "q = (1/9, 0, 1/5)", "equivalent_wavevectors": 8, "frequency_cm-1": 97, "speed_km_per_s": 8.3, "lifetime_ps": 23, "percent_of_heat": 6.0}, {"branch": 3, "at": "q = (0, 0, 1/5)", "equivalent_wavevectors": 2, "frequency_cm-1": 72, "speed_km_per_s": 9.3, "lifetime_ps": 64, "percent_of_heat": 5.7}, {"branch": 1, "at": "q = (1/9, 0, 0)", "equivalent_wavevectors": 4, "frequency_cm-1": 41, "speed_km_per_s": 4.8, "lifetime_ps": 93, "percent_of_heat": 5.0}, {"branch": 3, "at": "q = (1/9, 0, 0)", "equivalent_wavevectors": 4, "frequency_cm-1": 63, "speed_km_per_s": 7.4, "lifetime_ps": 28, "percent_of_heat": 3.5}, {"branch": 1, "at": "q = (1/9, 1/9, 1/5)", "equivalent_wavevectors": 8, "frequency_cm-1": 50, "speed_km_per_s": 4.0, "lifetime_ps": 57, "percent_of_heat": 3.2}, {"branch": 1, "at": "q = (1/9, 1/9, 0)", "equivalent_wavevectors": 4, "frequency_cm-1": 34, "speed_km_per_s": 3.1, "lifetime_ps": 170, "percent_of_heat": 3.2}, {"branch": 1, "at": "q = (1/9, 0, 1/5)", "equivalent_wavevectors": 8, "frequency_cm-1": 51, "speed_km_per_s": 4.5, "lifetime_ps": 35, "percent_of_heat": 2.7}, {"branch": 1, "at": "q = (2/9, 1/9, 1/5)", "equivalent_wavevectors": 16, "frequency_cm-1": 79, "speed_km_per_s": 5.0, "lifetime_ps": 16, "percent_of_heat": 2.3}], "heat_capacity_weighted_anharmonic_linewidth_percent_of_frequency": 1.0, "cubic_forces_at_classical_thermal_displacements_percent_of_harmonic": 13, "four_phonon_percent_of_heat_carrying_phonons_scattering": 3, "tunnelling_percent_of_conductivity": 2}, "ground_state": {"method": "r²SCAN", "program": "dft", "energy_above_hull_meV_per_atom": 71, "magnetic_order": "ferrimagnetic"}, "notes_on_the_results": {"notes": ["The conductivity would be 3% higher without four-phonon scattering, and 1% higher in the relaxation-time approximation.", "Our own correction for the longest sound waves, which phono3py's mesh samples poorly, gives 15% of the conductivity.", "The grains' walls are taken to scatter every phonon. The conductivity in grains includes 0.40 W/(m K) of tunnelling, which was calculated again with the walls' scattering added to the modes' widths. The values by axis within one grain include tunnelling.", "By the fitted force constants, the lowest optical mode at Γ is 152 cm⁻¹, moving the atoms mostly perpendicular to c, with 46% of its kinetic energy on Rh, 41% on Cr and 13% on O; and the lowest mode of the waves that double the cell, at Z, is 85 cm⁻¹, moving the atoms mostly perpendicular to c, with 38% of its kinetic energy on Rh, 28% on O (10% on O2) and 25% on Cr. A mode can be low because its atoms are heavy, so these shares needn't show which atom is held most loosely.", "A separate calculation of its harmonic spectrum, by frozen waves, found no imaginary mode at its own wavevectors.", "The remaining notes are on the crystal's structure and ground state.", "The ground state leaves out spin–orbit coupling, which is strong on Rh, and can change or remove the moments, and with them the order and any gap."]}, "run_times": {"this_property": ["Drawing of randomly displaced supercells: 2 s on 4 vCPUs (AMD EPYC).", "r²SCAN single point, 82 runs (spin-polarised): from 34 s (54 atoms, 36 k-points) to 3.6 min (90 atoms, 36 k-points) on 16 vCPUs, summing to 1.8 h.", "phono3py and FourPhonon, phonon Boltzmann transport with three-phonon scattering and randomly sampled four-phonon processes, after a fit of force constants to given forces (18 atoms, 405 three-phonon q-points): 3.1 min on 16 vCPUs (AMD EPYC).", "Together these used 30 vCPU-hours."]}}